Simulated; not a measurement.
{"formula": "Na5CuO2Se", "space_group": "P4/mmm", "property": "spin–orbit splittings at the band edges", "method": {"name": "r²SCAN with spin–orbit coupling", "program": "dft", "known_error": "In our tests on 11 semiconductors with no atom heavier than tellurium, r²SCAN's split-off energies were typically 5% under the measured ones (in Carrier and Wei, arXiv:cond-mat/0403409), while its gaps are usually too narrow, and its spin splittings have had only one test against measurement (Sakano et al., arXiv:1205.3005)."}, "notes": ["The bands, and so the gap, were made self-consistent with spin–orbit coupling, with no atom moved.", "The crystal has an inversion, which with time reversal keeps every level twofold, so no band's spins are split.", "The remaining notes are on the crystal's structure and ground state.", "r²SCAN puts Cu's and Ag's filled d levels too high, so such a compound's gap is typically 0.6 to 1.1 eV too narrow, and can close."], "values": {"r²SCAN_gap_without_the_coupling_eV": 1.93, "r²SCAN_gap_with_the_coupling_eV": 1.88, "valence_top_at": "Z", "conduction_bottom_at": "Γ", "valence_spin_splitting_meV": 0, "valence_spin_splitting_coefficient_α_eV_Å": 0, "conduction_spin_splitting_meV": 0, "conduction_spin_splitting_coefficient_α_eV_Å": 0}, "structure": {"cell": {"a": 4.581, "c": 8.166}, "sites": [["Na", "1a", 0, 0, 0], ["Na", "4i", 0, 0.5, 0.2463], ["Cu", "1b", 0, 0, 0.5], ["O", "2g", 0, 0, 0.2816], ["Se", "1c", 0.5, 0.5, 0]], "relaxed_in": "r²SCAN", "starting_structure": "a calculated one, made by putting other elements into a structure from the Materials Project or the Crystallography Open Database and relaxing it with the learned potential PET-OMat"}, "ground_state": {"method": "r²SCAN", "program": "dft", "energy_above_hull_meV_per_atom": 0, "magnetic_order": "none"}, "notes_on_the_results": {"notes": ["Without the coupling, neither edge is a threefold level that lies clear of the other bands, so no split-off energy is given."]}, "run_times": {"this_property": ["r²SCAN+SOC single point with band energies (9 atoms, 75 k-points, with a search for the band edges over many further k-points): 9 s on 16 vCPUs (Intel Xeon)."]}}